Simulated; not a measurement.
{"formula": "MoMn2B4", "space_group": "Immm", "property": "magnetic ground state among collinear orders", "method": {"name": "r²SCAN", "program": "dft", "known_error": "On metals of V to Ni other than oxides and halides in our tests, it told rightly whether a magnet has a net moment or is an antiferromagnet in 82 of 96, made strong magnets' net moments 14% too large on average, and gave moments to 13 of 22 that have no magnetic order."}, "notes": ["The moments are spins alone, and a site's is that within a sphere whose radius is about 0.4 of its atom's shortest bond.", "A label such as B2 counts that element's sites, in the structure's order.", "Moments that are too large can reverse the polarisation's sign, as they do in iron.", "In our tests r²SCAN made most magnetic metals' net moments too large, a few by over half. A weak moment can be several times too large, and even a large one may not be real."], "caution": "Some of these results are doubtful; see the notes after them.", "structure": {"cell": {"a": 3.006, "b": 3.084, "c": 12.892}, "sites": [["Mo", "2a", 0, 0, 0], ["Mn", "4j", 0.5, 0, 0.1867], ["B", "4i", 0, 0, 0.4288], ["B", "4j", 0.5, 0, 0.3542]], "relaxed_in": "r²SCAN", "starting_structure": "a calculated one from the Materials Project"}, "values": {"magnetic_order": "ferromagnetic", "kind_of_order_is_decided_in_this_method": true, "net_moment_μB_per_formula_unit": 4.25, "magnetisation_T": 0.83, "site_moments_μB": {"Mo": -0.09, "Mn": 2.21, "B2": -0.08}, "spin_polarisation_at_fermi_level_percent": -23, "list_of_orders": [{"order": "parallel spins", "energy_meV_per_magnetic_atom": 0}, {"order": "spins opposed in none of the Mn–Mn pairs at 2.70 Å and all at 4.81 Å", "energy_meV_per_magnetic_atom": 17.2}, {"order": "spins opposed in 1/4 of the Mn–Mn pairs at 2.70 Å and half at 4.81 Å", "energy_meV_per_magnetic_atom": 96}, {"order": "spins opposed in half of the Mn–Mn pairs at 2.70 Å and none at 4.81 Å", "energy_meV_per_magnetic_atom": 134}, {"order": "spins opposed in all of the Mn–Mn pairs at 2.70 Å and none at 4.81 Å", "energy_meV_per_magnetic_atom": 148}]}, "ground_state": {"method": "r²SCAN", "program": "dft", "energy_above_hull_meV_per_atom": 12}, "notes_on_the_results": {"notes": ["By their coarse meshes of k-points, the list's energies can be several meV off.", "The polarisation is averaged over about 0.1 eV, and is negative since it favours the minority spin.", "This is the lowest state found from 17 collinear starts. The list's distances and energies, per Mn, are from rougher runs with fewer k-points, on the structure relaxed from parallel spins. With the two compared states relaxed and with the full k-points, the best other state lies 13.3 meV per Mn higher. The list leaves out further states, from +174 up."]}}